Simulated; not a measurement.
{"fragment": "C2H4", "formula": "C2H4", "face": "Al₃Sc(111)", "about": "Part of a network of reactions for the thermal atomic layer deposition of Al3Sc on itself. The slab was cut from the crystal at rev-vdW-DF2's lattice (a = 4.094 Å), and is 7.3 Å thick, with its lowest 50% of atoms held and Al and Sc outermost. In rev-vdW-DF2 it had the lowest surface energy of 9 endings of 5 low-index faces that aren't polar, each in its smallest cell, at chemical potentials midway between those of the film's equilibria with its two neighbouring solids. In rev-vdW-DF2's tests of this slab with Cl, CO and an adatom, a finer k-mesh than the energies' moved an energy of adsorption by up to 0.03 eV (2.3%), a wider cell (where the site was the same) by 0.04 eV (2.8%), and more held layers by 0.11 eV (7.6%), where the percentages are of those energies' mean size.", "method": "Plane-wave PAW DFT. rev-vdW-DF2 made the structures and vibrations, from starts that learned potentials proposed, and r²SCAN+rVV10, optB88-vdW and RPBE are single points on those structures. optB88-vdW is close kin to rev-vdW-DF2, so their agreement shows little, and RPBE has no dispersion, so it binds large fragments too weakly. A star marks what is adsorbed. Each fragment is alone in its cell on a clean face, where a film that grows is crowded and rough. Energies are electronic, with no zero-point energy unless they say so. The slab is Al48Sc16, with its lowest 32 atoms held, in a cell of 1.16 nm² by 22.5 Å, with a dipole correction. Its k-mesh is 2×2 shifted for structures and 3×3 shifted for energies, which are extrapolated from a Gaussian smearing of 0.2 eV. Each energy had a search for lower electronic states. rev-vdW-DF2's also tested for a magnet, and the other methods have spin only where it found one. Free molecules and solids were relaxed in rev-vdW-DF2 too, in cells and meshes of their own, and each method has one cutoff for them and the slab. Atoms count as bonded within 1.22 times the sum of their covalent radii plus 0.1 Å, and hollows of different stacking aren't told apart. Wavenumbers are with the slab held still, so by the reduced mass the stretch of a bond to one of its atoms is too low, by up to about half where that atom is much the lighter.", "search": "The learned potential PET-MAD relaxed 40 starts, which were made by docking it at random sites. It then tried 16 changes to the lowest. Another learned potential relaxed 96 more starts. DFT relaxed 3 of the proposed structures.", "known_errors": ["Against 9 binding energies of H, O and small molecules on Ru, Rh and Ir, derived from measurements, the mean absolute error was 0.33 eV (29% of the mean size) in rev-vdW-DF2, 0.49 (43%) in r²SCAN+rVV10, 0.33 (29%) in optB88-vdW and 0.29 (25%) in RPBE. In rev-vdW-DF2, all of them were too strong. RPBE's error is mostly that of NH₃ and two alkanes, which it binds too weakly or not at all. In rev-vdW-DF2, 7 differences between them of over 0.2 eV (0.61 on average) were 25% off, and 100% had the right sign. So rev-vdW-DF2 missed our pass mark (0.2 eV and 25%, with differences under 50% off and 85% right in sign). Trends between faces are barely tested. No measured case had a halogen, a precursor or a large ligand, or was on Mo or a compound.", "A random 75 early fragments were searched again, about three times as hard and from another seed. In rev-vdW-DF2 that found a state over 0.1 eV lower (3% of a mean formation energy) in 6 of them, by at most 0.8 eV. The larger ones among them had had about 50 to 65 starts on PET-MAD, where later ones have 112."], "adsorption_energy_eV": {"reaction": "C2H4(g) → C2H4*", "rev-vdW-DF2": -0.99, "r²SCAN+rVV10": -1.14, "optB88-vdW": -0.96, "RPBE": -0.26, "range": "0.88 eV, 105% of their mean size (0.18 eV without RPBE)", "signs": "agree"}, "formation_energy_eV": {"reaction": "2 CH4(g) → C2H4* + 2 H2(g)", "rev-vdW-DF2": 1.37, "r²SCAN+rVV10": 1.47, "optB88-vdW": 1.35, "RPBE": 2.17, "range": "0.82 eV, 52% of their mean size (0.12 eV without RPBE)", "signs": "agree"}, "desorption": {"about": "Whole, by detailed balance with an ideal gas, assuming that every collision sticks with no barrier, on 15 sites a nm². It may react sooner. The adsorbate's atoms vibrate harmonically on a rigid slab, with imaginary modes and those under 50 cm⁻¹ raised to that, which understates the entropy of what is loosely bound.", "°C": [200, 300, 400], "rev-vdW-DF2_zero_point_change_on_adsorbing_eV": 0.01, "free_energy_of_adsorption_at_10_Pa_eV": {"rev-vdW-DF2": [0.22, 0.47, 0.72], "r²SCAN+rVV10": [0.06, 0.32, 0.56], "optB88-vdW": [0.25, 0.5, 0.75]}, "log10_rate_constant_per_s": {"rev-vdW-DF2": [6.5, 8.3, 9.5], "r²SCAN+rVV10": [4.9, 6.9, 8.3], "optB88-vdW": [6.8, 8.5, 9.7], "range": [1.9, 1.6, 1.4]}, "unbound_at_this_structure_or_too_weakly_bound_for_a_rate_in": ["RPBE"]}, "in_rev-vdW-DF2": {"bonded": "C to 1 Al and 1 Sc (×2); H to 1 Sc", "bonds_to_the_slab_Å": {"C1–Al(s)": [2.14], "C1–Sc(s)": [2.45], "C4–Al(s)": [2.15], "C4–Sc(s)": [2.32], "H6–Sc(s)": [2.24]}, "own_bonds_Å": {"C1–H2": 1.1, "C1–H3": 1.1, "C1–C4": 1.53, "C4–H5": 1.1, "C4–H6": 1.12}, "bader_charge_e": -1.36, "bader_charges_e": {"C1": -0.69, "H2": 0.0, "H3": 0.03, "C4": -0.7, "H5": 0.05, "H6": -0.04}, "work_function_eV": {"clean": 4.43, "with_it": 4.11}, "d_band_centre_of_the_bonded_atoms_when_clean_eV": 1.95, "largest_move_of_a_slab_atom_Å": 0.22, "wavenumbers_cm-1": "144 205 238 344 438 494 521 857 951 978 1049 1156 1365 1414 2754 2925 2970 2983", "poses_and_their_eV_above_it_on_the_structures_mesh": [["C to 1 Al and 1 Sc (×2)", 0.01], ["C to 1 Al and 1 Sc (×2); H to 1 Sc", 0.1], ["C to 1 Sc (×2)", 0.32]], "structure_Å": "C1 0.00 0.00 1.72; H2 0.37 0.86 2.30; H3 -0.95 -0.29 2.21; C4 0.94 -1.21 1.69; H5 0.74 -1.96 2.47; H6 2.00 -0.94 1.88; Sc(s) 1.66 0.12 -0.07; Al(s) -1.21 0.27 -0.02; Al(s) 0.36 -2.46 0.03"}, "run_times": ["a search for a fragment's poses with the learned potential PET-MAD (70 atoms): 94 s on 16 vCPUs (AMD EPYC).", "relaxations with a learned potential, and not DFT (70 atoms): 15 s on one shared H100.", "rev-vdW-DF2 relaxation of a slab, 5 runs (64 to 70 atoms): 17 to 147 s each on 16 vCPUs (AMD EPYC).", "rev-vdW-DF2 single point on a slab, with a search for lower electronic states, 4 runs (64 to 70 atoms): 12 to 201 s each on 16 vCPUs (AMD EPYC).", "r²SCAN+rVV10 single point on a slab, with a search for lower electronic states, 3 runs (64 to 70 atoms): 69 to 123 s each on 16 vCPUs (AMD EPYC, Intel Xeon).", "optB88-vdW single point on a slab, with a search for lower electronic states, 3 runs (64 to 70 atoms): 29 to 33 s each on 16 vCPUs (AMD EPYC).", "RPBE single point on a slab, with a search for lower electronic states, 3 runs (64 to 70 atoms): 25 to 27 s each on 16 vCPUs (AMD EPYC).", "rev-vdW-DF2 force constants of an adsorbate by finite differences in the DFT code, 2 runs (70 atoms): 432 to 438 s each on 16 vCPUs (AMD EPYC)."]}